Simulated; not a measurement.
{"formula": "GaVO4", "space_group": "Cmcm", "property": "band gap", "method": {"name": "HSE06, without phonons or spin–orbit coupling, but for the values that name the coupling", "program": "dft", "known_error": "In our tests on 35 oxides of early transition metals to which it gave over 4 eV, HSE06's gap was always wider than the measured one, mostly an edge of absorption, by 1.0 eV on average."}, "notes": ["HSE06's band edges were sought on its k-mesh, at points where the ground state's bands lie at or near their edges, and where its own levels pointed to a narrower gap. So a place that symmetry doesn't fix is usually taken from those bands, and is only rough.", "Coordinates of k are in the reciprocal axes of the conventional cell."], "structure": {"cell": {"a": 5.577, "b": 8.191, "c": 6.017}, "sites": [["Ga", "4a", 0, 0, 0], ["V", "4c", 0, 0.358, 0.25], ["O", "8f", 0, 0.238, 0.0297], ["O", "8g", 0.2337, 0.9794, 0.25]], "relaxed_in": "r²SCAN", "starting_structure": "a calculated one from the Alexandria database"}, "values": {"band_gap_eV": 4.76, "gap_type": "indirect", "valence_top_at": "Γ", "conduction_bottom_at": "near k = (0.2, 1, 0)", "least_direct_gap_eV": 4.85, "least_direct_gap_at": "Γ", "band_gap_with_spin_orbit_eV": 4.76}, "ground_state": {"method": "r²SCAN", "program": "dft", "energy_above_hull_meV_per_atom": 0, "band_gap_eV": 3.56, "magnetic_order": "none"}, "notes_on_the_results": {"notes": ["Spin–orbit coupling doesn't change the gap in r²SCAN on this structure, and so is taken not to change HSE06's."]}, "run_times": {"this_property": ["HSE06 single point with band energies (12 atoms, 45 k-points, bands at 3 k-points): 39 s on 16 vCPUs (Intel Xeon).", "r²SCAN+SOC single point with band energies (12 atoms, 60 k-points, with a search for the band edges): 89 s on 16 vCPUs (Intel Xeon).", "Together these used 34 vCPU-minutes.", "Of these, the runs added for a study of the band edges with spin–orbit coupling used 24 vCPU-minutes."]}}